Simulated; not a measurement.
{"formula": "La3Sc2Zn3", "space_group": "Immm", "property": "Bader charges", "method": {"name": "r²SCAN, with Bader's analysis of the density", "program": "our DFT code", "known_error": "In our tests on over 100 crystals, our DFT code's and VASP's mean charges of an element differed by 0.01 e in the median, and by about 0.3 e at most, in perchlorates, where our DFT code's match a calculation with all the electrons."}, "notes": ["Sites are numbered by element in the order of the structure's list, and are given only where an element's atoms differ by 0.05 e or more.", "A Bader charge is not an oxidation state: in a salt it's usually smaller, and in an alloy it also counts how the atoms share the space.", "Our own script averages the atoms' charges, and gives any maximum of the density on a bond between two like atoms of a non-metal or metalloid to those atoms.", "Electrons between the atoms, as in an electride, count as an atom's unless the density has a maximum there."], "caution": "The crystal's structure or ground state is in some doubt; see the notes after the results.", "structure": {"cell": {"a": 3.612, "b": 5.338, "c": 21.46}, "sites": [["La", "2a", 0, 0, 0], ["La", "4j", 0.5, 0, 0.3777], ["Sc", "4i", 0, 0, 0.2343], ["Zn", "2c", 0.5, 0.5, 0], ["Zn", "4j", 0.5, 0, 0.1339]], "relaxed_in": "r²SCAN", "starting_structure": "a calculated one from the Alexandria database"}, "values": {"mean_charges_e": {"La": 0.98, "Sc": 0.67, "Zn": -1.43}, "charges_of_unlike_sites_e": {"La1": 1.12, "La2": 0.91, "Zn1": -1.21, "Zn2": -1.54}, "mean_basin_volumes_Å3": {"La": 26.6, "Sc": 20.3, "Zn": 28.8}}, "ground_state": {"method": "r²SCAN", "program": "our DFT code", "energy_above_hull_meV_per_atom": 67, "magnetic_order": "antiferromagnetic", "kind_of_order_is_decided_in_this_method": false}, "notes_on_the_results": {"notes": ["The remaining notes are on the crystal's structure and ground state.", "The magnetic order is undecided, since the lowest states are too close to rank with confidence. DFT often gives a metal weak moments that the real one lacks, so this one's may not be real."]}, "run_times": {"this_property": ["Our DFT code, r²SCAN single point with Bader charges, 2 runs (16 atoms, 240 k-points, spin-polarised): 2.3 to 2.6 min each on 16 vCPUs (AMD EPYC)."]}}